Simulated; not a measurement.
{"formula": "La2MgIr2", "space_group": "C2/c", "property": "plasma frequency and Fermi velocity", "method": {"name": "r²SCAN", "program": "The DFT code and BoltzTraP2 26.3.1", "known_error": "In our tests on 28 metals, its plasma frequencies missed the measured ones by 13% in the median and were mostly too high, most of all in the magnets Fe and FeSn, at 1.7 and 2.6 times the measured."}, "notes": ["BoltzTraP2 interpolated the bands from 2046 irreducible k-points. The sums over the Fermi surface are at 300 K, without spin–orbit coupling. The plasma frequency is Drude's, unscreened. All electrons are taken to have one mean free path λ, which isn't calculated. Correlations that make electrons heavier are left out."], "values": {"plasma_frequency_eV": 2.2, "rms_fermi_velocity_1e5_m_per_s": 3.38, "resistivity_times_mean_free_path_1e-16_ohm_m2": 36.4, "lowest_plasma_frequency_eV": 1.82, "highest_plasma_frequency_eV": 2.6, "resistivity_times_mean_free_path_along_best_axis_1e-16_ohm_m2": 27.0, "resistivity_times_mean_free_path_along_worst_axis_1e-16_ohm_m2": 49.7}, "structure": {"cell": {"a": 10.397, "b": 5.696, "c": 8.345, "beta": 108.73}, "sites": [["La", "8f", 0.1465, 0.1491, 0.148], ["Mg", "4e", 0, 0.6141, 0.25], ["Ir", "8f", 0.1392, 0.3446, 0.5227]], "relaxed_in": "r²SCAN", "starting_structure": "a calculated one from the Alexandria database"}, "ground_state": {"method": "r²SCAN", "program": "dft", "energy_above_hull_meV_per_atom": 29, "magnetic_order": "none"}, "notes_on_the_results": {"notes": ["The plasma frequency is 2.60 eV at 9° from c, 2.12 at 9° from the normal to the bc plane and 1.82 along b, with a root mean square of 2.20. On their own k-mesh, these sums have 0.38 states per eV and atom at the Fermi level.", "The resistivity times λ is 27.0 × 10⁻¹⁶ Ω m² at 7° from c, 39.5 at 7° from the normal to the bc plane and 49.7 along b, with a harmonic mean of 36.4."]}, "run_times": {"this_property": ["r²SCAN single point with band energies, 8 runs (10 atoms, 192 k-points): from 13 s (bands at 93 k-points) to 39 s (bands at 1,023 k-points) on 16 vCPUs (AMD EPYC), summing to 3.7 min.", "BoltzTraP2, band interpolation and Boltzmann transport, 4 runs (10 atoms, 6 bands): from 3 s (93 irreducible k-points) to 14 s (2,046 irreducible k-points) on 4 vCPUs (AMD EPYC), summing to 26 s.", "Together these used 61 vCPU-minutes."]}}